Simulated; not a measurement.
{"material": "amorphous In₅₄Sn₃₁Zr₁₅ oxide", "nominal_atomic_percent": {"In": 19.78, "O": 63.37, "Sn": 11.36, "Zr": 5.49}, "how_its_cells_were_made": "The learned potential PET-MAD-S 1.6 cooled 6 melts of about 101 atoms (starting temperature 3600 to 4100 K) at 79 to 250 K/ps, with its pressure corrected to DFT's, to 45% of their starting temperature, and then to 300 K in a few ps. VASP, in r²SCAN+rVV10 without spin, then relaxed each glass's atoms and volume at 0 K. Springs kept the hot anions from pairing. So fast a quench leaves more disorder than a real glass has, and the composition may really crystallise or unmix.", "cell": "Number 3 of 6. One cell's values scatter about the glass's.", "atoms_in_the_cell": {"In": 20, "O": 64, "Sn": 11, "Zr": 6}, "structure": {"method": "A learned potential's quench, last relaxed in r²SCAN+rVV10 by our DFT code.", "cubic_cell_side_angstrom": 10.891, "positions_angstrom": {"In": [[8.15, 6.8, 1.32], [10.33, 4.22, 0.17], [4.25, 6.63, 1.16], [6.59, 5.99, 4.46], [8.07, 10.4, 8.12], [3.92, 0.19, 1.25], [4.57, 2.65, 4.2], [9.99, 1.11, 5.22], [1.73, 3.57, 5.4], [7.75, 3.4, 2.66], [10.07, 7.75, 9.79], [8.25, 1.87, 10.21], [1.49, 6.07, 7.44], [0.83, 0.28, 9.86], [0.66, 5.6, 2.65], [4.83, 8.62, 6.94], [1.79, 2.4, 2.31], [9.52, 4.49, 5.54], [1.37, 8.49, 1.63], [2.73, 1.04, 7.16]], "O": [[5.06, 6.52, 3.15], [10.6, 9.96, 5.28], [0.66, 1.3, 0.77], [10.82, 7.4, 6.25], [10.04, 6.22, 0.61], [3.49, 0.99, 3.22], [8.16, 5.99, 5.81], [9.17, 2.72, 1.32], [8.1, 8.62, 2.39], [5.71, 0.94, 0.37], [0.16, 4.47, 4.24], [0.13, 1.71, 3.46], [3.15, 4.82, 8.28], [5.78, 4.12, 5.25], [2.83, 3.65, 3.62], [9.6, 9.05, 8.06], [3.16, 9.43, 2.24], [8.58, 0.23, 0.6], [5.11, 9.42, 5.0], [7.01, 1.29, 8.47], [5.74, 3.1, 2.41], [1.09, 4.12, 1.35], [8.33, 2.92, 4.58], [5.69, 8.18, 0.67], [8.22, 8.33, 10.61], [10.82, 7.46, 2.96], [3.24, 2.27, 0.73], [0.82, 4.11, 9.53], [6.01, 10.44, 2.63], [6.9, 6.04, 10.7], [6.0, 1.29, 4.99], [7.93, 5.46, 2.9], [6.95, 3.46, 10.65], [0.3, 4.47, 6.92], [9.11, 2.82, 6.87], [2.4, 8.33, 4.64], [4.06, 4.73, 0.16], [3.6, 2.77, 6.25], [6.95, 8.49, 7.61], [4.53, 10.8, 7.51], [0.71, 1.91, 6.41], [3.36, 10.55, 10.17], [2.72, 7.63, 0.22], [9.95, 1.15, 9.03], [0.67, 9.22, 10.6], [8.1, 0.4, 6.16], [2.76, 5.44, 5.77], [2.51, 6.53, 2.59], [2.68, 8.0, 7.23], [1.82, 1.94, 8.84], [5.9, 6.03, 8.36], [6.52, 3.76, 7.66], [1.01, 7.18, 9.05], [8.74, 0.12, 3.52], [2.31, 10.68, 5.58], [8.08, 8.67, 5.11], [9.14, 3.72, 9.39], [5.0, 6.69, 5.86], [8.78, 6.39, 8.51], [10.86, 9.93, 2.36], [1.5, 10.14, 8.09], [4.52, 2.53, 9.38], [4.51, 8.2, 8.98], [6.54, 9.96, 9.74]], "Sn": [[2.74, 3.55, 9.83], [1.17, 9.08, 6.33], [10.0, 0.81, 1.96], [6.39, 7.77, 9.59], [3.42, 10.05, 4.11], [8.77, 7.63, 6.83], [10.76, 2.85, 8.12], [5.16, 3.04, 0.49], [5.14, 0.53, 9.29], [7.44, 4.88, 9.11], [3.45, 6.65, 4.36]], "Zr": [[7.02, 9.8, 1.0], [7.16, 2.35, 6.35], [9.7, 8.92, 3.71], [6.91, 10.41, 4.45], [4.78, 4.86, 7.05], [2.53, 8.59, 9.36]]}}, "density": {"method": "The volume that VASP's r²SCAN+rVV10 gave after the learned potential's quench.", "known_error": "It was 4% from the measured density (root mean square) in 45 oxide glasses and dense films.", "g_per_cm3": 6.65}, "thermal_conductivity": {"method": "Calculated by the harmonic theory of Allen and Feldman, in r²SCAN+rVV10 without spin, by our plane-wave PAW DFT code. That relaxed the cell's atoms again at its volume, to 0.003 eV/Å, and found its force constants by perturbation theory, at 500 eV and Γ. They were interpolated to 4×4×4 wavevectors, with the long-ranged forces of the Born charges. A mode's diffusivity sums its couplings to the others by the heat flux, and we gave that sum's delta function a Gaussian's standard deviation of 1 meV, which is four spacings of the lower half of the modes. The modes have Bose–Einstein statistics, and the structure is frozen at every temperature. Anharmonicity, the long free paths of sound waves, any electrons' heat and a film's interfaces are left out.", "known_error": "It usually reads low, and it failed its check on films. For about 55 bulk oxide glasses at room temperature, it gave a median 0.8 of the measured value, and 0.65 to 1.1 for eight in ten. About a quarter of those were measured as diffusivities, which we multiplied by our own heat capacities. For 19 oxide and nitride films the median was 0.8 too, but that range was 0.5 to 1.6, and it predicted the changes between one laboratory's films no better than assuming none. In–Zn and In–Ga–Zn oxides read 0.45 to 0.75, and no oxide of Hf or Zr could be checked. Other temperatures are nearly unchecked, and the cold values can be much lower still, as Si₃N₄'s was at 100 K.", "at_300_k_w_per_m_k": 0.85, "along_x_y_and_z_at_300_k_w_per_m_k": [0.829, 0.789, 0.932], "by_temperature_w_per_m_k": {"100 K": 0.448, "150 K": 0.605, "200 K": 0.717, "250 K": 0.796, "300 K": 0.85, "400 K": 0.916, "500 K": 0.952, "600 K": 0.973}}, "dielectric_response": {"method": "Perturbation theory in r²SCAN+rVV10 by our DFT code, on a shifted 2×2×2 mesh, with the ions' part from the harmonic modes at Γ. One soft mode can dominate that part in a cell.", "known_error": "These weren't themselves checked against measurements. In 356 oxide cells both constants were a median 2% above those of a method in VASP, whose static constant erred by about 25% against measured oxides. That one was 1.6 to 1.8 times too high for five of nine films with much La or Zr, and only 0.4 to 0.6 of the four highest measured constants, those of Nb₂O₅, SrTa₂O₆, LaLuO₃ and a bismuth borate.", "electronic_dielectric_constant": 4.44, "static_dielectric_constant": 17.2, "mean_born_charges_e": {"In": 3.34, "O": -2.23, "Sn": 4.14, "Zr": 5.06}}, "notes_on_the_results": {"remarks": ["2 of the 6 melts showed Bragg peaks at first, and ended amorphous only when cooled again, faster."]}, "run_times": ["r²SCAN+rVV10 relaxation, perturbation theory with a field and Allen–Feldman sums in our DFT code (101 atoms): 768 s on 16 vCPUs (AMD EPYC)."]}